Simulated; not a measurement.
{"formula": "BaGd2Se4", "space_group": "Pnma", "property": "electric field gradients and quadrupole couplings", "method": {"name": "r²SCAN+rVV10", "program": "dft", "known_error": "In our tests on 74 crystals, none a known magnet or with a U, 83 quadrupole couplings lay typically 10% from the measured ones, but small ones can be far off, and in four salts with nearly degenerate d orbitals Fe's Mössbauer splittings were mostly 1.6 to 3 times too large."}, "notes": ["The gradients are for atoms at rest. Vzz is the tensor's principal value of largest size. A coupling is the size of eQVzz/h, for the isotope's tabulated quadrupole moment Q (Stone, IAEA, INDC(NDS)-0833, 2021). A site's number counts its element's sites in the structure's order.", "Spin–orbit coupling is left out, which can move the gradients at and beside Gd. In our tests it moved some heavy elements' by next to nothing, and Bi's in Bi₂Se₃ by over half.", "The gradient at Gd1 and Gd2 is less sure than the known error says: in our tests on three metals, Gd's was 0.4 to 1.6 times the measured one.", "The gradients are those of the magnetic state, whose order, uneven filling of the orbitals or slight distortion can give a site a gradient or an asymmetry that the structure's symmetry forbids. Where it makes a site's atoms differ, the largest is given. An NQR line leaves out the hyperfine field of that order, which would split it.", "The remaining notes are on the crystal's structure and ground state.", "The gap in r²SCAN+rVV10 is typically 20 to 30% too narrow, by our tests.", "r²SCAN+rVV10 can choose the wrong magnetic order, or give one to a crystal that really has none."], "caution": "Some of these results are doubtful; see the notes after them.", "values": {"sites": {"Ba": {"Vzz_1e21_V_per_m2": 1.97, "asymmetry": 0.83, "Vzz_axis": "along b", "isotope": "137Ba", "quadrupole_coupling_size_MHz": 11.2, "highest_NQR_line_MHz": 6.23}, "Gd1": {"Vzz_1e21_V_per_m2": 5.71, "asymmetry": 0.66, "isotope": "155Gd", "quadrupole_coupling_size_MHz": 175, "highest_NQR_line_MHz": 93.8}, "Gd2": {"Vzz_1e21_V_per_m2": -1.34, "asymmetry": 0.91, "isotope": "155Gd", "quadrupole_coupling_size_MHz": 41.2, "highest_NQR_line_MHz": 23.3}, "Se1": {"Vzz_1e21_V_per_m2": -3.38, "asymmetry": 0.72}, "Se2": {"Vzz_1e21_V_per_m2": -2.5, "asymmetry": 0.05}, "Se3": {"Vzz_1e21_V_per_m2": -2.3, "asymmetry": 0.04}, "Se4": {"Vzz_1e21_V_per_m2": -3.99, "asymmetry": 0.42}}}, "structure": {"cell": {"a": 12.75, "b": 4.224, "c": 15.203}, "sites": [["Ba", "4c", 0.2423, 0.25, 0.1632], ["Gd", "4c", 0.0682, 0.25, 0.3917], ["Gd", "4c", 0.0786, 0.25, 0.8993], ["Se", "4c", 0.0838, 0.25, 0.5786], ["Se", "4c", 0.2921, 0.25, 0.8326], ["Se", "4c", 0.3713, 0.25, 0.5245], ["Se", "4c", 0.4782, 0.25, 0.283]], "relaxed_in": "r²SCAN+rVV10", "starting_structure": "a calculated one from the Materials Project"}, "ground_state": {"method": "r²SCAN+rVV10", "program": "dft", "energy_above_hull_meV_per_atom": 0, "magnetic_order": "ferrimagnetic", "kind_of_order_is_decided_in_this_method": false}, "notes_on_the_results": {"notes": ["Where the asymmetry is near 1, Vzz's sign and axis say little.", "The remaining notes are on the crystal's structure and ground state.", "The magnetic order is undecided, since the lowest states are too close to rank with confidence.", "The gap depends on the order: in r²SCAN+rVV10 and on the same k-points, another state, with opposed spins and no net moment, has a gap that is 0.09 eV wider."]}, "run_times": {"this_property": ["r²SCAN+rVV10 single point with electric field gradients (28 atoms, 72 k-points, spin-polarised): 8.6 min on 16 vCPUs (AMD EPYC)."]}}